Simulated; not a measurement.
{"material": "A free film of monoclinic (P2₁/c) HfO2 with (111) faces, 5 layers of cations thick, at its crystal's own lattice, with 3 × (NH3 taken up) on each face of the cell", "series": ["A free film of monoclinic (P2₁/c) HfO2 with (111) faces, 5 layers of cations thick, at its crystal's own lattice, with both faces ended alike. What changes is the ending.", "A free film of HfO2 with faces that come from the fluorite cube's {111}, 5 layers of cations thick, at its crystal's own lattice, with 3 × (NH3 taken up) on each face of the cell. What changes is the phase and its face.", "A free film of monoclinic (P2₁/c) HfO2 with (111) faces, 5 layers of cations thick, at its crystal's own lattice, with n × (NH3 taken up) on each face of the cell. What changes is the number n.", "A free film of a compound in the phase monoclinic (P2₁/c) with (111) faces, 5 layers of cations thick, at its crystal's own lattice, with 3 × (NH3 taken up) on each face of the cell. What changes is the compound."], "method": "Plane-wave PAW DFT in VASP 6.6.1, with static nuclei and a 600 eV cutoff, on a neutral periodic film of Hf20O40H18N6 with 14 Å of vacuum and a dipole correction. It was cut from the crystal's r²SCAN+rVV10 structure (indexed on a cell of 5.087, 5.183 and 5.249 Å at 90.0°, 99.3° and 90.0°), with a face of 7.262 × 7.377 Å at 114.9°. Energies are on a 1×2 k-mesh that is shifted off Γ. Levels are on a 2×2 one with Γ, which can miss a band's edge, and so are HSE06's energies, as differences from r²SCAN+rVV10's. One-shot HSE06 is HSE06's energy and levels on r²SCAN+rVV10's orbitals, without self-consistency. There is no vibrational energy, substrate or electrode. The learned potential PET-MAD, with an electrostatic term of ours, relaxed 965 arrangements of a face on 1 cut of the crystal, with the inside held, and then 48 whole films. It also relaxed 1 start made from the forms that like films take at another thickness or strain, in a smaller cell or in a like compound. With steps from PET-MAD, r²SCAN+rVV10 relaxed 6 structures, and this is the lowest that keeps the phase. The others ended +0.17, +0.28, +0.28, +0.32 and +0.35 eV from it. No larger cell was searched, and no other phase unless this film or a like one fell into it. Every atom was free, with no symmetry. The other functionals' values are single points on that structure and on its crystal's. By our own marks, a film keeps its phase if at most a twentieth of its middle layers' bonds break, as few are new, and as vectors they lie within 0.42 Å of the crystal's on average. A bond that moves by over 1.2 Å counts as broken.", "known_errors": ["r²SCAN+rVV10's adsorption energies of water, with no vibrations, against 10 heats measured on oxides' powders: 39% off on average (our mark is 25%), and 10 are too large in size; the changes between them are 59% off (mark 50%), and 26 of 33 go the right way. This missed our marks.", "r²SCAN+rVV10's adsorption energies of water and ammonia, with no vibrations, against 6 from thermal desorption off single faces of TiO2 and MgO: 24% off on average (our mark is 25%), and 5 are too large in size; the changes between them are 40% off (mark 50%), and 6 of 6 go the right way. This met our marks.", "r²SCAN+rVV10's surface energies with water, against 7 measured on powders: 62% off on average (our mark is 25%), and 0 are too large in size; the changes between them are 92% off (mark 50%), and 13 of 17 go the right way. This missed our marks.", "The crystals' ionisation energies in HSE06, one-shot or self-consistent, against 9 from photoemission on oxides and GaN: 7% off on average (our mark is 10%), and 3 are too large in size; the changes between them are 71% off (mark 50%), and 24 of 27 go the right way. This missed our marks.", "A search with twice the effort, from another seed, found a lower form, by over 0.02 J/m², in 3 of 34 films with an ending or moved ions that keep their phase. The largest gain was 0.09 J/m², or 8% of their mean surface energy.", "The records give the forms so found, but a film with no such start may have missed as much.", "With hydrogen on the faces, the levels depend on which of several nearly tied arrangements is lowest. In 33 of our first 94 watered films with several forms, those within 0.1 eV of each other differed by over 0.5 eV in the vacuum's step, and by up to 1.9 eV, or 30% of an ionisation energy.", "In PBEsol, Quantum ESPRESSO's energies for each area differ from VASP's by 1.1% on average, in 82 of our bare films.", "On average over the 348 of our bare HfO2 films that had both, one-shot HSE06 differs from self-consistent HSE06 by 0.3% in the energy for each area, +0.05 eV (+0.6%) in the ionisation energy and +0.13 eV (+2.5%) in the gap.", "Another code, our DFT code, with its own PAW files, puts the polar, antipolar and tetragonal crystals' r²SCAN+rVV10 energies over the monoclinic's within 2.1 meV per cation of VASP's, and within 3.5%."], "thickness_at_the_crystal's_density_nm": 1.41, "r²SCAN+rVV10_phase": "Of the 56 bonds that its middle has as cut, it has broken 0, and it has made 0 new. As vectors they lie 0.04 Å from the crystal's. The coordination there is 6.8. So it keeps its phase.", "energies": {"about": "The film's energy over that of its crystal and the gases, for the area of its two faces, so it's their mean. The cell takes up 6 NH3, as free molecules at 0 K.", "surface_energy_J_per_m2": {"r²SCAN+rVV10": 0.519, "r²SCAN": 0.454, "PBEsol": 0.344, "LDA": 0.201, "one-shot HSE06": 0.494, "spread_as_percent_of_the_main_value": 61}, "the_compound's_usual_phase": "monoclinic (P2₁/c)", "the_film's_energy_over_that_phase's_crystal_and_the_gases_meV_per_cation": {"r²SCAN+rVV10": 157.3, "r²SCAN": 137.6, "PBEsol": 104.4, "LDA": 60.9, "one-shot HSE06": 149.9}, "coverage": "6.17 × (NH3 taken up) per nm²", "energy_of_the_change_from_the_bare_film_eV": {"for": "each (NH3 taken up)", "r²SCAN+rVV10": -1.225, "r²SCAN": -1.045, "PBEsol": -1.069, "LDA": -1.459, "one-shot HSE06": -0.866, "methods_agree_on_the_sign": "yes"}}, "r²SCAN+rVV10_stress": {"about": "The film's stress beyond its crystal's, as the mean of its two faces. It's positive where a face would shrink, and x is along the cell's first axis.", "surface_stress_N_per_m": {"xx": 2.63, "yy": 0.24, "xy": -0.6}}, "levels_eV": {"the_top's_vacuum_over_the_bottom's": {"r²SCAN+rVV10": -0.01, "r²SCAN": -0.01, "PBEsol": -0.01, "LDA": -0.01}, "about_the_edges": "Against the vacuum beside each face. The film's own edges are its last filled and first empty levels, wherever in the film they lie. The crystal's edges are those of the bulk, placed by the mean potential at the middle layers' cations, so they leave out surface states and confinement.", "the_film's_own_edges": {"r²SCAN+rVV10": {"top": {"ionisation_energy": 4.46, "electron_affinity": 0.65}, "bottom": {"ionisation_energy": 4.47, "electron_affinity": 0.66}, "gap": 3.81}, "one-shot HSE06": {"top": {"ionisation_energy": 5.19, "electron_affinity": 0.69}, "bottom": {"ionisation_energy": 5.2, "electron_affinity": 0.7}, "gap": 4.5}}, "the_crystal's_edges": {"r²SCAN+rVV10": {"top": {"ionisation_energy": 4.47, "electron_affinity": -0.09}, "bottom": {"ionisation_energy": 4.48, "electron_affinity": -0.08}, "gap": 4.56}, "one-shot HSE06": {"top": {"ionisation_energy": 5.2, "electron_affinity": -0.55}, "bottom": {"ionisation_energy": 5.21, "electron_affinity": -0.54}, "gap": 5.75}}, "change_in_the_crystal's_ionisation_energy_from_the_bare_film_as_the_faces'_mean": {"r²SCAN+rVV10": -2.88, "one-shot HSE06": -2.89, "methods_agree_on_the_sign": "yes"}}, "r²SCAN+rVV10_structure": {"about": "Coordinations are Hoppe's effective ones, with their weighted bond lengths. An anion's charge is Bader's, with its hydrogens'. A face's anions are those down to 1.2 Å under its outer layer of cations.", "space_group_within_0.05_A": "P-1", "its_cut_leaves_two_like_faces": true, "the_crystal": {"coordination": 6.8, "bond_A": 2.125, "bader_charge_e": 2.65, "anions": ["4 O on 3 cations at 2.08 Å, -1.30 e", "4 O on 4 cations at 2.19 Å, -1.35 e"]}, "layers_of_cations_from_the_top": {"coordination": [6.3, 6.7, 6.8, 6.7, 6.3], "bond_A": [2.131, 2.123, 2.124, 2.123, 2.131], "bader_charge_e": [2.62, 2.65, 2.65, 2.65, 2.62]}, "spacings_between_them_A": [2.81, 2.816, 2.816, 2.81], "their_changes_from_the_crystal's_percent": [0.0, 0.2, 0.2, 0.0], "each_face's_anions_and_any_foreign_ones_inside": {"top": ["3 NH3 on 1 cation at 2.37 Å, +0.04 e", "2 O on 2 cations at 2.05 Å, -1.31 e", "4 O on 3 cations at 2.13 Å, -1.32 e", "2 O on 4 cations at 2.19 Å, -1.35 e"], "bottom": ["3 NH3 on 1 cation at 2.37 Å, +0.04 e", "2 O on 2 cations at 2.05 Å, -1.31 e", "4 O on 3 cations at 2.13 Å, -1.32 e", "2 O on 4 cations at 2.19 Å, -1.35 e"]}, "cell_A": [[7.262, 0.0, 0.0], [-3.105, 6.691, 0.0], [0.0, 0.0, 31.5]], "fractional_positions": {"H": "0.8437 0.1246 0.7779; 0.8660 0.9137 0.7690; 0.4218 0.5660 0.7624; 0.7693 0.3842 0.7573; 0.7102 0.5770 0.7569; 0.0477 0.1267 0.7534; 0.2202 0.6007 0.7507; 0.5466 0.3573 0.7353; 0.4453 0.7734 0.7341; 0.1167 0.3778 0.2657; 0.0149 0.7935 0.2646; 0.3423 0.5504 0.2493; 0.5140 0.0246 0.2465; 0.8525 0.5723 0.2434; 0.7921 0.7643 0.2421; 0.1411 0.5854 0.2373; 0.6959 0.2369 0.2306; 0.7177 0.0256 0.2221", "N": "0.8932 0.0501 0.7571; 0.7004 0.4552 0.7406; 0.3600 0.6222 0.7402; 0.2023 0.5290 0.2597; 0.8613 0.6949 0.2593; 0.6685 0.1009 0.2427", "O": "0.3105 0.2335 0.7171; 0.9843 0.3564 0.7049; 0.5304 0.9918 0.7040; 0.9580 0.8425 0.6961; 0.1869 0.6798 0.6624; 0.5759 0.5307 0.6604; 0.1197 0.1640 0.6469; 0.7641 0.2692 0.6417; 0.6989 0.9074 0.6273; 0.3499 0.0115 0.6178; 0.8990 0.6544 0.6118; 0.2985 0.4979 0.6059; 0.5383 0.3352 0.5728; 0.9369 0.1749 0.5664; 0.4855 0.8232 0.5604; 0.1426 0.9283 0.5512; 0.0535 0.5598 0.5377; 0.7143 0.6699 0.5302; 0.2619 0.3209 0.5216; 0.6598 0.1586 0.5164; 0.9020 0.9924 0.4835; 0.2999 0.8302 0.4783; 0.8475 0.4811 0.4697; 0.5082 0.5912 0.4622; 0.4194 0.2227 0.4487; 0.0763 0.3278 0.4394; 0.6248 0.9759 0.4335; 0.0235 0.8158 0.4270; 0.2632 0.6530 0.3939; 0.6629 0.4970 0.3880; 0.2119 0.1396 0.3821; 0.8627 0.2436 0.3726; 0.7980 0.8820 0.3581; 0.4420 0.9870 0.3530; 0.9859 0.6202 0.3395; 0.3749 0.4714 0.3374; 0.6037 0.3085 0.3038; 0.0315 0.1596 0.2959; 0.5776 0.7947 0.2949; 0.2510 0.9175 0.2828", "Hf": "0.8128 0.0621 0.6828; 0.2639 0.9939 0.6807; 0.2753 0.4412 0.6762; 0.8625 0.5404 0.6744; 0.6208 0.6452 0.5959; 0.1859 0.7156 0.5913; 0.6532 0.1180 0.5872; 0.2145 0.1893 0.5829; 0.9823 0.3028 0.5042; 0.5498 0.3783 0.5026; 0.0121 0.7727 0.4972; 0.5796 0.8483 0.4956; 0.3473 0.9617 0.4170; 0.9086 0.0331 0.4127; 0.3759 0.4355 0.4086; 0.9409 0.5058 0.4040; 0.6993 0.6108 0.3255; 0.2864 0.7099 0.3237; 0.2978 0.1572 0.3192; 0.7490 0.0891 0.3170"}}, "run_times": ["a crystal's r²SCAN+rVV10 relaxation in VASP, with steps from PET-MAD (12 atoms): 473 s on 16 vCPUs (AMD EPYC).", "a search of the faces with the learned potential PET-MAD, 5 runs (60 to 84 atoms): 140 to 1,111 s each on 16 vCPUs (AMD EPYC, Intel Xeon).", "a film's r²SCAN+rVV10 relaxation in VASP, with steps from PET-MAD, 8 runs (60 to 84 atoms): 793 to 2,186 s each on 16 vCPUs (AMD EPYC, Intel Xeon).", "relaxations with the learned potential PET-MAD, 3 runs (60 to 84 atoms): 41 to 57 s each on 8 vCPUs (AMD EPYC).", "a film's single points in VASP, in r²SCAN+rVV10, r²SCAN, PBEsol and the LDA, with Bader's charges by critic2, 2 runs (60 to 84 atoms): 888 to 1,501 s each on 16 vCPUs (AMD EPYC).", "a film's one-shot HSE06 single point in VASP, after one in r²SCAN+rVV10 (84 atoms): 1,029 s on 32 vCPUs (AMD EPYC).", "a crystal's single points in VASP, in r²SCAN+rVV10, r²SCAN, PBEsol and the LDA, with Bader's charges by critic2 (12 atoms): 330 s on 8 vCPUs (AMD EPYC).", "a crystal's one-shot HSE06 single point in VASP, after one in r²SCAN+rVV10, 2 runs (12 atoms): 135 to 345 s each on 8 vCPUs (AMD EPYC).", "a crystal's single points in VASP, in r²SCAN+rVV10, r²SCAN, PBEsol and the LDA, with Bader's charges by critic2 (12 atoms): 176 s on 16 vCPUs (AMD EPYC).", "a film's one-shot HSE06 single point in VASP, after one in r²SCAN+rVV10 (60 atoms): 1,817 s on 16 vCPUs (AMD EPYC).", "a molecule's r²SCAN+rVV10 relaxation in VASP, and its single points in the other functionals (4 atoms): 344 s on 16 vCPUs (Intel Xeon)."]}